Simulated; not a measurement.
{"formula": "Ca3Ag4In", "space_group": "P4/mmm", "property": "optical response and colour of a metal", "method": {"name": "r²SCAN", "program": "dft", "known_error": "In our tests on 21 metals, its reflectance near 633 nm missed the measured one by 4 percentage points in the median, but by 19 to 28 in copper, TiN and AuAl₂, and in an earlier test by 38 in VN."}, "notes": ["The spectrum is that of independent particles, without local fields or spin–orbit coupling. The free electrons' damping isn't calculated, but taken as 0.1 eV. The transitions between bands are smeared by 0.1 eV, and their lifetimes, which would smooth peaks and dips, are left out.", "A reflectance is a flat surface's at normal incidence, and the colour is that of its mirror reflection in daylight. They and ε are means over polarisations. The film is free-standing and has that mean ε, and the sunlight is AM1.5G. The sphere is far smaller than the wavelength, and a value for a range is a mean over photon energy.", "r²SCAN puts the filled d bands of Ag too high, so any transitions from them begin too low, in a true metal by some tenths of an eV.", "The lowest plasmon is taken as the first energy at which ε₁ rises through zero with an ε₂ under 2, or under 5 if that zero is sharp. The strongest peak of energy loss can lie far higher. Over 8 eV ε₁ often grazes zero, so the plasmon can be many eV wide, and another zero could have counted. Its energy hasn't been tested against measurement."], "values": {"unscreened_plasma_energy_of_free_electrons_eV": 4.92, "least_unscreened_plasma_energy_over_polarisations_eV": 4.62, "polarisation_of_plasmon_and_onset": "along c", "lowest_plasmon_eV": 8.17, "interband_onset_eV": null, "reflectance_percent": {"450 nm": 68, "550 nm": 70, "633 nm": 71, "650 nm": 73}, "permittivity_at_633_nm": {"ε1": -11, "ε2": 9.9}, "interband_ε2": {"0.5 eV": 85, "0.75 eV": 46, "1 eV": 41, "1.25 eV": 24, "1.5 eV": 15, "2 eV": 9.7, "3 eV": 3.5, "5 eV": 3.8}, "plasmonic_quality_−ε1/ε2_at_633_nm": 1.1, "colour_CIELAB": {"L*": 87, "a*": -1, "b*": 2, "C*": 2}, "sunlight_absorbed_by_an_opaque_piece_percent": 26, "daylight_through_a_10_nm_film_percent": 38, "width_of_hyperbolic_range_eV": 0.0, "absorption_of_a_small_sphere_in_water_um2_per_um3": {"400 to 700 nm": 36, "700 to 1350 nm": 3.6}, "mean_interband_ε2_from_800_to_2500_nm": 38}, "structure": {"cell": {"a": 5.052, "c": 7.324}, "sites": [["Ca", "1a", 0, 0, 0], ["Ca", "1b", 0, 0, 0.5], ["Ca", "1c", 0.5, 0.5, 0], ["Ag", "4i", 0, 0.5, 0.264], ["In", "1d", 0.5, 0.5, 0.5]], "relaxed_in": "r²SCAN", "starting_structure": "a calculated one from the Alexandria database"}, "ground_state": {"method": "r²SCAN", "program": "dft", "energy_above_hull_meV_per_atom": 99, "magnetic_order": "none"}, "notes_on_the_results": {"notes": ["The free electrons' plasma energy is 4.92 eV (4.6 across c and 5.5 along c). The plasmon is given for light polarised along c, where the crystal conducts best. That polarisation's ε₁ first rises through zero at 4.44 eV, but with an ε₂ of 3.0 that is too damped to count as a plasmon. With such a loss a zero counts only if its width is under a fifth of its energy, and this one's width is 2.18 eV. The lowest zero that is sharp, or has little loss, is the plasmon at 8.17 eV.", "Up to 8 eV, the mean ε₂ of the transitions between bands has local peaks of 4.3 at 3.6 eV and 3.9 at 4.8 eV. For light polarised along c, the ε₂ of the transitions between bands is already over 1 at 0.3 eV, the lowest energy that is looked at, so no onset is given. A clear window, in which it stays under 1 just above the plasmon, is looked for only where the plasmon lies under 5 eV.", "At 633 nm, depending on the polarisation, it reflects 68% across c and 77% along c, a contrast of 9 points.", "Between 0.5 and 5 eV, a small sphere of it in water absorbs with its most prominent peak at 3.12 eV, where its cross-section for each volume is 101 μm² per μm³ and ε is −3.0 + 2.4i for the polarisation that absorbs most. The sphere's plasmon needs ε₁ near −3.5 and a small ε₂.", "From 4.53 eV to 5.10 eV, ε₁ is negative for one polarisation and positive for another, and that is the widest of several such stretches. But to count as hyperbolic it has to be larger in size than ε₂ in both, and no such range is 0.05 eV wide. Within that stretch it comes nearest at 4.84 eV, where ε is −0.64 + 4.0i across c and 0.48 + 3.7i along c."]}, "run_times": {"this_property": ["r²SCAN single point with independent-particle optics (8 atoms, 288 k-points, 144-point k-mesh for the optics, 130 bands, k·p interpolation between the k-points): 95 s on 4 vCPUs (Intel Xeon)."]}}